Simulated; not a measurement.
{"formula": "Sc5Pt2Ga5", "space_group": "C2/m", "property": "relaxed structure and formation energy", "method": {"name": "r²SCAN", "program": "dft", "known_error": "On alloys and other crystals with few anions or none in our tests, it missed measured formation enthalpies by 0.05 eV per atom and volumes by 1.5% on average. Its competing phases and elements may have used any of our builds. Put on one zero, their energies agreed within 0.13 meV per atom in nine of ten, but about one magnetic run in fifty ended in another state."}, "notes": ["A learned potential took the relaxation's first steps, and DFT finished it. No distortion of lower symmetry was looked for, except any that an order of spins or orbitals brings, so the crystal may be unstable against one.", "The values with spin–orbit coupling rest on a further run, with no atom moved. All the others leave it out.", "The hull is built from a list of measured and predicted phases of these elements, in the same method. Most of those were relaxed by a learned potential and then loosely by DFT, which in a few left the potential's cell as it was.", "In our tests the cohesive energies of 22 transition metals missed by 0.4 eV per atom on average, and a compound carries its elements' errors in proportion.", "The states at the Fermi level are averaged over about 0.1 eV.", "A label such as Sc1 counts that element's sites, in the structure's order.", "The formation energy is relative to hcp Sc (ferromagnetic in r²SCAN, unlike the real metal; the moments lower that metal by about 40 meV per Sc atom), fcc Pt and α-Ga.", "Our list of phases has no other structure of this formula, so none was compared."], "values": {"formation_energy_eV_per_atom": -0.872, "energy_above_hull_meV_per_atom": 60, "cohesive_energy_eV_per_atom": 4.68, "band_gap_eV": 0.0, "states_at_fermi_level_per_eV_per_atom": 0.48, "unenhanced_sommerfeld_coefficient_mJ_per_K2_per_mol_of_atoms": 1.14, "density_g_per_cm3": 7.25, "volume_Å3_per_atom": 18.4, "magnetic_order": "none", "formation_energy_with_spin_orbit_eV_per_atom": -0.869, "band_gap_with_spin_orbit_eV": 0.0, "states_at_fermi_level_with_spin_orbit_per_eV_per_atom": 0.48, "dimensions_of_bonding": 3, "is_polar": false, "nearest_neighbours_Å": {"Pt–Ga": 2.53, "Sc–Pt": 2.67, "Ga–Ga": 2.68, "Sc–Ga": 2.76}, "neighbours": {"Sc1": "4 Pt at 2.86 Å, 6 Ga (4 at 2.88 and 2 at 2.98 Å) and 4 Sc (2 at 3.05 and 2 at 3.53 Å)", "Sc2": "3 Pt (1 at 2.67 and 2 at 3.00 Å), 7 Ga at 2.98 to 3.23 Å and 5 Sc at 3.05 to 3.53 Å", "Sc3": "8 Ga (4 at 2.76 to 2.81 and 4 at 3.15 to 3.48 Å), 1 Pt at 2.98 Å and 5 Sc at 3.30 to 3.53 Å", "Pt": "4 Ga (2 at 2.53, 1 at 2.58 and 1 at 2.81 Å) and 6 Sc at 2.67 to 3.00 Å", "Ga1": "4 Ga (2 at 2.68 and 2 at 2.72 Å) and 8 Sc (4 at 3.19 and 4 at 3.23 Å) [cuboctahedron]", "Ga2": "2 Pt at 2.53 Å, 1 Ga at 2.72 Å and 7 Sc at 2.76 to 3.15 Å", "Ga3": "2 Pt at 2.58 and 2.81 Å, 1 Ga at 2.68 Å and 7 Sc (6 at 2.81 to 2.98 and 1 at 3.48 Å)"}, "shortest_distances_of_other_pairs_Å": {"Pt–Pt": 3.79}, "lowest_mixture_of_other_formulas": [{"formula": "Sc3PtGa5", "space_group": "P-62m", "share_of_atoms": 0.5, "formation_energy_eV_per_atom": -0.868, "structure_is_by_analogy": true}, {"formula": "Sc2PtGa", "space_group": "P2_1/m", "share_of_atoms": 0.444, "formation_energy_eV_per_atom": -1.037, "structure_is_by_analogy": true}, {"formula": "ScGa", "space_group": "Cmcm", "share_of_atoms": 0.056, "formation_energy_eV_per_atom": -0.683, "structure_is_from": "the Materials Project"}], "energy_above_that_mixture_meV_per_atom": 60}, "structure": {"cell": {"a": 14.435, "b": 4.289, "c": 9.037, "beta": 127.87}, "sites": [["Sc", "2a", 0, 0, 0], ["Sc", "4i", 0.1328, 0, 0.8377], ["Sc", "4i", 0.1596, 0, 0.4908], ["Pt", "4i", 0.3413, 0, 0.9066], ["Ga", "2d", 0, 0.5, 0.5], ["Ga", "4i", 0.2615, 0, 0.2669], ["Ga", "4i", 0.4639, 0, 0.7573]], "relaxed_in": "r²SCAN", "before_relaxation": {"source": "a calculated one from the Alexandria database", "space_group": "C2/m", "cell": {"a": 14.475, "b": 4.317, "c": 9.114, "beta": 127.96}, "sites": [["Sc", "2a", 0, 0, 0], ["Sc", "4i", 0.1311, 0, 0.8351], ["Sc", "4i", 0.1613, 0, 0.4954], ["Pt", "4i", 0.3429, 0, 0.9128], ["Ga", "2d", 0, 0.5, 0.5], ["Ga", "4i", 0.2607, 0, 0.2637], ["Ga", "4i", 0.4589, 0, 0.7525]]}}, "notes_on_the_results": {"notes": ["No lower state came from starting with parallel or opposed spins."]}, "run_times": {"relaxation_and_ground_state": ["The learned potential PET-MAD, first guess at the structure, which DFT may not use (12 atoms): 18 s on 4 vCPUs (AMD EPYC).", "r²SCAN single point, 2 runs (12 atoms): 12 s (135 k-points, light settings) and 18 s (48 k-points, spin-polarised) on 4 vCPUs (AMD EPYC).", "r²SCAN single point, 9 runs (12 atoms): from 10 s to 16 s (both of those: 135 k-points, spin-polarised, light settings) on 16 vCPUs (AMD EPYC), summing to 1.9 min.", "r²SCAN relaxation (12 atoms, 160 k-points, 6 steps): 18 s on 16 vCPUs (AMD EPYC).", "r²SCAN single point with band energies (12 atoms, 225 k-points, bands at 315 k-points): 18 s on 16 vCPUs (AMD EPYC).", "r²SCAN single point with density of states (12 atoms, 108 k-points, 864-point k-mesh for the density of states): 18 s on 16 vCPUs (AMD EPYC).", "r²SCAN+SOC single point with density of states (12 atoms, 108 k-points, 864-point k-mesh for the density of states): 62 s on 16 vCPUs (AMD EPYC).", "Together these used 64 vCPU-minutes."]}}